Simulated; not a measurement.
{"formula": "LaIr2", "space_group": "Fd-3m", "property": "relaxed structure and ground state", "method": {"name": "vdW-DF2", "program": "VASP 6.6.1", "in_general": "The crystal is relaxed with density functional theory in VASP, a plane-wave PAW code, using vdW-DF2, a nonlocal van der Waals functional, with spin. DFT starts from a learned potential's guess (PET-MAD or PET-OMat) where that lies near the starting structure, and from the starting structure too where the guess goes far. A few collinear magnetic orders are tried wherever a moment survives, and the relaxation keeps the starting symmetry unless such an order lowers it. All this is at 0 K, for perfectly ordered crystals, without zero-point energy, spin–orbit coupling or a Hubbard U. VASP gives the energies, forces and stresses, and our own optimiser moves the atoms and the cell, with the stress corrected for the finite cutoff."}, "structure": {"origin_choice": 2, "cell": {"a": 7.979}, "sites": [["La", "8a", 0.125, 0.125, 0.125], ["Ir", "16d", 0.5, 0.5, 0.5]], "relaxed_in": "vdW-DF2", "starting_structure": "a measured one from the Crystallography Open Database", "before_relaxation": {"space_group": "Fd-3m", "origin_choice": 2, "cell": {"a": 7.686}, "sites": [["La", "8a", 0.125, 0.125, 0.125], ["Ir", "16d", 0.5, 0.5, 0.5]]}}, "values": {"volume_Å3_per_atom": 21.16, "density_g_per_cm3": 13.69, "formation_energy_eV_per_atom": -0.846, "band_gap_eV": 0.0, "magnetic_order": "none"}, "measured": ["Measured at an unlisted temperature: a = 7.686 Å (Compton and Matthias, Acta Crystallographica 12, 651, 1959; COD 2310884). The relaxed volume is 11.9% larger."], "notes_on_the_results": {"notes": ["Relaxed LaIr₂: space group Fd-3m, 6 atoms in the primitive cell, 21.16 Å³ per atom, 13.69 g/cm³", "Neighbours: La has 12 Ir at 3.31 Å and 4 La at 3.45 Å. Ir has 6 Ir at 2.82 Å and 6 La at 3.31 Å [icosahedron].", "Formation energy: −0.846 eV per atom, from double hcp La (space group P6_3/mmc) and fcc Ir (space group Fm-3m).", "Magnetism: no moments. No lower state came from starting with parallel spins.", "Band gap (vdW-DF2): none, so it is a metal. The density of states at the Fermi level, averaged over about 0.1 eV, is 0.43 per eV per atom."]}, "run_times": {"this_calculation": ["VASP, vdW-DF2 single point, 4 runs (6 atoms): from 38 s (6×6×6 k-mesh, light settings) to 67 s (6×6×6 k-mesh, spin-polarised, light settings) on 16 vCPUs (AMD EPYC), summing to 3.6 min.", "The learned potential PET-OMat, finite-difference Hessian to precondition DFT's relaxation (6 atoms): 10 s on 4 vCPUs (AMD EPYC).", "VASP, vdW-DF2 relaxation (6 atoms, 6×6×6 k-mesh, 3 steps): 1.9 min on 16 vCPUs (AMD EPYC).", "VASP, vdW-DF2 single point with band energies (6 atoms, 7×7×7 k-mesh, bands at 45 k-points): 95 s on 16 vCPUs (AMD EPYC).", "Together these used 1.9 vCPU-hours."]}}